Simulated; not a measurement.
{"formula": "EuGaGe", "space_group": "P6_3/mmc", "property": "electric field gradients and quadrupole couplings", "method": {"name": "r²SCAN", "program": "dft", "known_error": "In our tests on 74 crystals, none a known magnet or with a U, 83 quadrupole couplings lay typically 10% from the measured ones, but small ones can be far off, and in four salts with nearly degenerate d orbitals Fe's Mössbauer splittings were mostly 1.6 to 3 times too large."}, "notes": ["The gradients are for atoms at rest. Vzz is the tensor's principal value of largest size. A coupling is the size of eQVzz/h, for the isotope's tabulated quadrupole moment Q (Stone, IAEA, INDC(NDS)-0833, 2021). A site's number counts its element's sites in the structure's order.", "Spin–orbit coupling is left out, which can move the gradients at and beside Eu. In our tests it moved some heavy elements' by next to nothing, and Bi's in Bi₂Se₃ by over half.", "We haven't compared a gradient at Eu with measurement, so the known error doesn't cover it.", "The gradients are those of the magnetic state, whose order, uneven filling of the orbitals or slight distortion can give a site a gradient or an asymmetry that the structure's symmetry forbids. Where it makes a site's atoms differ, the largest is given. An NQR line leaves out the hyperfine field of that order, which would split it.", "The remaining notes are on the crystal's structure and ground state.", "r²SCAN puts Eu's filled 4f levels too high, which narrows the gap of a compound of divalent Eu or closes it, and its volume can be 5% too small.", "r²SCAN can choose the wrong magnetic order in a metal."], "caution": "Some of these results are doubtful; see the notes after them.", "structure": {"cell": {"a": 4.211, "c": 18.086}, "sites": [["Eu", "2a", 0, 0, 0], ["Eu", "2b", 0, 0, 0.25], ["Ga", "4f", "1/3", "2/3", 0.1451], ["Ge", "4f", "1/3", "2/3", 0.611]], "relaxed_in": "r²SCAN", "starting_structure": "a measured one from the Crystallography Open Database"}, "values": {"sites": {"Eu1": {"Vzz_1e21_V_per_m2": 3.19, "asymmetry": 0.06, "isotope": "151Eu", "quadrupole_coupling_size_MHz": 69.7, "highest_NQR_line_MHz": 20.9}, "Eu2": {"Vzz_1e21_V_per_m2": 6.35, "asymmetry": 0.05, "isotope": "151Eu", "quadrupole_coupling_size_MHz": 139, "highest_NQR_line_MHz": 41.6}, "Ga": {"Vzz_1e21_V_per_m2": 1.17, "asymmetry": 0.06, "Vzz_axis": "along c", "isotope": "69Ga", "quadrupole_coupling_size_MHz": 4.83, "highest_NQR_line_MHz": 2.42}, "Ge": {"Vzz_1e21_V_per_m2": -3.17, "asymmetry": 0.04, "isotope": "73Ge", "quadrupole_coupling_size_MHz": 15.0, "highest_NQR_line_MHz": 2.5}}}, "ground_state": {"method": "r²SCAN", "program": "dft", "energy_above_hull_meV_per_atom": 0, "magnetic_order": "antiferromagnetic"}, "notes_on_the_results": {"notes": ["Among the atoms of Ga, Vzz lies along 2 different directions.", "By Löwdin's projections, Ga's p orbital along the axis of Vzz holds 0.75 electrons, and the two across it 0.69 each on average. These counts move charge from anions to cations, so they compare only between sites with like neighbours, and to about 0.03 electron. In our tests an imbalance of under 0.2 electron followed the gradient poorly.", "At Eu1, Eu2 and Ge, a coarser mesh of k-points may change the gradient by up to a quarter, or by 0.04 × 10²¹ V/m² where it is small.", "The remaining notes are on the crystal's structure and ground state.", "Learned potentials relaxed some other structures of this formula and put them higher, and DFT didn't calculate them, so one may still be lower."]}, "run_times": {"this_property": ["r²SCAN single point with electric field gradients, 2 runs (24 atoms, spin-polarised): 63 s (160 k-points) and 99 s (360 k-points) on 16 vCPUs (AMD EPYC).", "r²SCAN single point (24 atoms, 216 k-points, spin-polarised): 2.1 min on 16 vCPUs (AMD EPYC).", "Together these used 77 vCPU-minutes."]}}